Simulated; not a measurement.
{"formula": "CrNi9Si2", "space_group": "P4/mmm", "property": "orbital make-up of the electronic states", "method": {"name": "r²SCAN, with Löwdin's projections of the states", "program": "our DFT code", "known_error": "In our tests on 61 crystals, our DFT code and VASP agreed within 0.05 eV on a centre and 1 point on a share nine times in ten, but another choice of orbitals often changes a share by 10 to 60% of itself, and typically moves a centre by 0.1 eV, or by 0.3 for an early metal's d and 0.7 for a metal's p."}, "notes": ["Our DFT code projects the states on free atoms' orbitals, made orthogonal by Löwdin's method, and our own script averages over energy, so counts and shares are approximate.", "A shell's centre is the mean energy of the middle 80% of its filled states, over all its element's atoms, and its marks are the means around their 10% and 90% points. Its count includes its share of the bonds, so a formally empty shell has one too.", "Energies are from the Fermi level, and states are counted down to −12 eV, or −17 for Cr 3d and Si 3p. A shell may have gaps between its marks, so its centre is a mean and needn't be a level. Weight in a distant band can pull a mark far out, and the centre too.", "Densities of states are of both spins, and are converged to about 5%, except beside narrow peaks and in dips. Those at the Fermi level are averaged over about 0.1 eV, so beside a steep edge they take in its tail.", "The rest of the states lies in shells that aren't named, such as most elements' outer s, or in no orbital, as between the atoms. Most metals' empty p shells aren't projected on, so their neighbours' counts and shares take in part of that weight.", "The remaining notes are on the crystal's structure and ground state.", "r²SCAN puts the magnetic metals Cr, Fe and Co too low in energy beside many of their compounds, so one that has been made can seem unstable, most of all where that element is among its competing phases.", "r²SCAN can give a metal moments that are too large, or that the real one lacks, and can choose the wrong order."], "caution": "The crystal's structure or ground state is in some doubt; see the notes after the results.", "values": {"filled_shells": {"Cr 3d": {"electrons_per_atom": 5.1, "centre_eV": -2.56, "lower_mark_eV": -4.7, "upper_mark_eV": -0.5}, "Ni 3d": {"electrons_per_atom": 8.9, "centre_eV": -2.19, "lower_mark_eV": -4.2, "upper_mark_eV": -0.7}, "Si 3p": {"electrons_per_atom": 3.0, "centre_eV": -5.13, "lower_mark_eV": -7.6, "upper_mark_eV": -2.2}}, "states_at_the_fermi_level_per_eV_per_atom": 0.62, "mean_states_per_eV_per_atom_in_ranges_from_the_fermi_level": {"−1.5 to 0 eV": 1.73, "−0.3 to 0 eV": 1.12, "0 to 0.3 eV": 0.65, "0 to 1.5 eV": 0.56}, "shares_at_the_fermi_level_percent": {"Ni 3d": 79, "Cr 3d": 13, "Si 3p": 4, "the rest": 5}, "states_at_the_fermi_level_per_eV_per_atom_of_its_element": {"Cr 3d": 0.94, "Ni 3d": 0.66, "Si 3p": 0.14}}, "structure": {"cell": {"a": 3.487, "c": 10.431}, "sites": [["Cr", "1a", 0, 0, 0], ["Ni", "1c", 0.5, 0.5, 0], ["Ni", "2e", 0, 0.5, 0.5], ["Ni", "2h", 0.5, 0.5, 0.3357], ["Ni", "4i", 0, 0.5, 0.1705], ["Si", "2g", 0, 0, 0.3349]], "relaxed_in": "r²SCAN", "starting_structure": "a calculated one, made by putting other elements into a structure from the Materials Project or the Crystallography Open Database and relaxing it with the learned potential PET-OMat"}, "ground_state": {"method": "r²SCAN", "program": "our DFT code", "energy_above_hull_meV_per_atom": 21, "magnetic_order": "ferromagnetic", "kind_of_order_is_decided_in_this_method": false}, "notes_on_the_results": {"notes": ["Within 1.5 eV of the Fermi level the density of states, per eV and atom and averaged over about 0.1 eV, is highest (2.86) at −1.30 eV. It stays above half of that from −1.98 to −0.78 eV, which reaches beyond those 1.5 eV. Within 1.5 eV of the Fermi level it is lowest (0.47) at +1.00 eV.", "The remaining notes are on the crystal's structure and ground state.", "The magnetic order is undecided, since the lowest states are too close to rank with confidence."]}, "run_times": {"this_property": ["Our DFT code, r²SCAN single point with density of states (12 atoms, 400 k-points, 2,527-point k-mesh for the density of states, spin-polarised): 82 s on 16 vCPUs (AMD EPYC)."]}}